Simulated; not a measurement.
{"formula": "LaAl2Ge2", "space_group": "I4/mmm", "property": "Bader charges", "method": {"name": "r²SCAN, with Bader's analysis of the density", "program": "our DFT code", "known_error": "In our tests on over 100 crystals, our DFT code's and VASP's mean charges of an element differed by 0.01 e in the median, and by about 0.3 e at most, in perchlorates, where our DFT code's match a calculation with all the electrons."}, "notes": ["A Bader charge is not an oxidation state: in a salt it's usually smaller, and in an alloy it also counts how the atoms share the space.", "Our own script averages the atoms' charges, and gives any maximum of the density on a bond between two like atoms of a non-metal or metalloid to those atoms.", "Electrons between the atoms, as in an electride, count as an atom's unless the density has a maximum there."], "structure": {"cell": {"a": 4.101, "c": 12.254}, "sites": [["La", "2a", 0, 0, 0], ["Al", "4d", 0, 0.5, 0.25], ["Ge", "4e", 0, 0, 0.3784]], "relaxed_in": "r²SCAN", "starting_structure": "a calculated one from the Alexandria database"}, "values": {"mean_charges_e": {"La": 1.41, "Al": 1.55, "Ge": -2.26}, "mean_basin_volumes_Å3": {"La": 23.6, "Al": 9.5, "Ge": 30.2}}, "ground_state": {"method": "r²SCAN", "program": "our DFT code", "energy_above_hull_meV_per_atom": 99, "magnetic_order": "none"}, "notes_on_the_results": {"notes": ["The remaining notes are on the crystal's structure and ground state.", "The crystal lies 99 meV per atom above another structure of this formula, a measured one (COD 1537015) in space group P-3m1."]}, "run_times": {"this_property": ["Our DFT code, r²SCAN single point with Bader charges (5 atoms, 864 k-points): 19 s on 4 vCPUs (Intel Xeon)."]}}